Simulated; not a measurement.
{"formula": "Ca2InAl", "space_group": "Amm2", "property": "Bader charges", "method": {"name": "r²SCAN, with Bader's analysis of the density", "program": "our DFT code", "known_error": "In our tests on over 100 crystals, our DFT code's and VASP's mean charges of an element differed by 0.01 e in the median, and by about 0.3 e at most, in perchlorates, where our DFT code's match a calculation with all the electrons."}, "notes": ["A Bader charge is not an oxidation state: in a salt it's usually smaller, and in an alloy it also counts how the atoms share the space.", "Our own script averages the atoms' charges, and gives any maximum of the density on a bond between two like atoms of a non-metal or metalloid to those atoms.", "Electrons between the atoms, as in an electride, count as an atom's unless the density has a maximum there."], "structure": {"cell": {"a": 4.678, "b": 4.091, "c": 11.999}, "sites": [["Ca", "2a", 0, 0, 0], ["Ca", "2b", 0.5, 0, 0.2999], ["In", "2a", 0, 0, 0.7183], ["Al", "2b", 0.5, 0, 0.5801]], "relaxed_in": "r²SCAN", "starting_structure": "a calculated one from the Alexandria database"}, "values": {"mean_charges_e": {"Ca": 1.32, "In": -1.63, "Al": -1.02}, "mean_basin_volumes_Å3": {"Ca": 16.5, "In": 44.0, "Al": 37.7}}, "ground_state": {"method": "r²SCAN", "program": "our DFT code", "energy_above_hull_meV_per_atom": 52, "magnetic_order": "none"}, "run_times": {"this_property": ["Our DFT code, r²SCAN single point with Bader charges (4 atoms, 1,920 k-points): 23 s on 4 vCPUs (AMD EPYC)."]}}